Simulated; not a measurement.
{"formula": "Tl2CoF4", "space_group": "C2/m", "property": "band gap and magnetic moments under pressure", "method": {"name": "r²SCAN+U (U = 2.3 eV on Co), from cells of slightly less and more volume with the shape and atoms relaxed, at 0 K", "program": "dft", "known_error": "In our tests of r²SCAN on nine mostly stiff crystals without moments, the gap's dE/d ln V was on average 1.0 eV from the measured one and its dE/dP 7 meV per GPa, though a soft crystal's error per GPa can be many times that, and those tests say nothing of a magnet's slopes."}, "notes": ["The slopes leave out spin–orbit coupling, which can change them.", "The remaining notes are on the crystal's structure and ground state.", "In our tests on five chlorides and bromides, the gap in r²SCAN with a U was up to 1.5 eV too narrow. We have tested no fluoride, whose gap may be several eV too narrow.", "With spin–orbit coupling a gap in r²SCAN+U is usually too narrow, so it needn't be nearer the real one than the gap without.", "r²SCAN+U can choose the wrong magnetic order, or give one to a crystal that really has none.", "With a U, an order of the d orbitals can distort a crystal far more than it really does."], "caution": "Some of these results are doubtful; see the notes after them.", "structure": {"cell": {"a": 5.831, "b": 5.805, "c": 7.331, "beta": 108.98}, "sites": [["Tl", "4i", 0.3555, 0, 0.7005], ["Co", "2a", 0, 0, 0], ["F", "4e", 0.25, 0.25, 0], ["F", "4i", 0.1051, 0, 0.2907]], "relaxed_in": "r²SCAN+U (U = 2.3 eV on Co)", "starting_structure": "a calculated one from the Materials Project"}, "values": {"gap_slope_with_pressure_meV_per_GPa": 5.3, "gap_slope_with_log_volume_eV": -0.22, "least_direct_gap_slope_with_log_volume_eV": -0.4, "log_moment_slope_with_log_volume": 0.02, "hydrostatic_bulk_modulus_GPa": 42.0}, "ground_state": {"method": "r²SCAN+U", "program": "dft", "energy_above_hull_meV_per_atom": 0, "band_gap_eV": 3.21, "band_gap_with_spin_orbit_eV": 3.03, "magnetic_order": "antiferromagnetic"}, "notes_on_the_results": {"notes": ["With 2% less and more volume (steps of 0.02 in ln V), and the shape and atoms relaxed, in the same magnetic order, the pressure changes by +0.90 and −0.78 GPa, which is a bulk modulus of 42.0 GPa. Each 1% of volume changes a by 0.19%, b by 0.25% and c by 0.68%, and the angles too.", "The r²SCAN+U gap changes by +6 meV when squeezed and by −3 meV when stretched, so dE/d ln V is −0.22 eV and dE/dP is 5.3 meV per GPa. The two sides differ, so that slope is rough.", "The least direct gap changes by +9 meV when squeezed and by −7 meV when stretched, so its dE/d ln V is −0.40 eV and its dE/dP is 9.6 meV per GPa.", "The integral of the spin density's size, which is 0.42 μB per atom, changes by −0.04% when squeezed and by +0.04% when stretched, so d ln m/d ln V is 0.02.", "In this method a strain lowers the structure's energy, so it is mechanically unstable, and these results are for it with its symmetry kept.", "A slope of under 1 eV in the volume is within the method's error, so even its sign is unsure.", "The remaining notes are on the crystal's structure and ground state.", "The crystal's relaxation began in space group I4/mmm with 7 atoms in the primitive cell, and didn't keep that symmetry."]}, "run_times": {"this_property": ["r²SCAN+U relaxation in a fixed cell, 9 runs (14 atoms, 160 k-points, spin-polarised): from 12 s (3 steps) to 30 s (4 steps) on 16 vCPUs, summing to 2.8 min.", "r²SCAN+U single point with band energies, 3 runs (14 atoms, 160 k-points, spin-polarised): from 13 s (bands at 53 k-points) to 49 s (bands at 71 k-points) on 16 vCPUs (Intel Xeon), summing to 89 s.", "Together these used 69 vCPU-minutes."]}}